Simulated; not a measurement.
{"formula": "Sr2CeO4", "space_group": "Pbam", "property": "infrared spectrum", "method": {"name": "r²SCAN, from the harmonic vibrations at Γ and the Born charges", "program": "dft", "known_error": "In our tests of r²SCAN on 200 measured infrared and Raman lines of 41 crystals, half of the frequencies were within 1.6% and nine in ten within 7%, soft ones worst, but no intensity was compared with a measurement."}, "notes": ["By symmetry, the optical modes are 6Ag + 6B1g + 3B2g + 3B3g, seen in Raman spectra alone; 3B1u + 7B2u + 7B3u, seen in infrared spectra alone; and 4Au, seen in neither.", "Only a few kinds of bond are examined in naming a mode's motion, so it may also stretch others.", "The lines are at their harmonic, transverse frequencies. Stability away from Γ wasn't calculated. Intensities are areas, averaged over directions and for a mole of the formula as it's written. A relative one has the largest as 100, and is null where symmetry forbids the line. Brackets give the direction of the field that is absorbed. Only the main shares of the kinetic energy are given.", "The remaining notes are on the crystal's structure and ground state.", "The gap in r²SCAN is typically 20 to 30% too narrow, by our tests."], "structure": {"cell": {"a": 6.118, "b": 10.336, "c": 3.617}, "sites": [["Sr", "4g", 0.0637, 0.3207, 0], ["Ce", "2b", 0, 0, 0.5], ["O", "4g", 0.2267, 0.0431, 0], ["O", "4h", 0.1434, 0.8058, 0.5]], "relaxed_in": "r²SCAN", "starting_structure": "a calculated one from the Materials Project"}, "values": {"infrared_active_lines": 17, "strongest_line_cm-1": 262, "its_intensity_km_per_mol": 1931, "total_intensity_km_per_mol": 5336, "highest_polar_longitudinal_frequency_cm-1": 555, "lines": [{"frequency_cm-1": 81, "symmetry": "B2u (∥ b)", "relative_intensity": 1, "raman_active": false, "kinetic_energy": "Ce 63%, O 21%, Sr 16%"}, {"frequency_cm-1": 93, "symmetry": "B2g", "relative_intensity": null, "raman_active": true, "kinetic_energy": "Sr 92%"}, {"frequency_cm-1": 93, "symmetry": "Au", "relative_intensity": null, "raman_active": false, "kinetic_energy": "Ce 78%"}, {"frequency_cm-1": 99, "symmetry": "B3u (∥ a)", "relative_intensity": 0, "raman_active": false, "kinetic_energy": "Sr 79%, Ce 16%"}, {"frequency_cm-1": 107, "symmetry": "Ag", "relative_intensity": null, "raman_active": true, "kinetic_energy": "Sr 89%"}, {"frequency_cm-1": 109, "symmetry": "B3g", "relative_intensity": null, "raman_active": true, "kinetic_energy": "Sr 100%"}, {"frequency_cm-1": 115, "symmetry": "Au", "relative_intensity": null, "raman_active": false, "kinetic_energy": "Sr 87%"}, {"frequency_cm-1": 123, "symmetry": "B3u (∥ a)", "relative_intensity": 0, "raman_active": false, "kinetic_energy": "Ce 73%, O 22%"}, {"frequency_cm-1": 128, "symmetry": "B1u (∥ c)", "relative_intensity": 0, "raman_active": false, "kinetic_energy": "Ce 55%, Sr 43%"}, {"frequency_cm-1": 146, "symmetry": "Ag", "relative_intensity": null, "raman_active": true, "kinetic_energy": "Sr 89%"}, {"frequency_cm-1": 151, "symmetry": "B1g", "relative_intensity": null, "raman_active": true, "kinetic_energy": "Sr 93%"}, {"frequency_cm-1": 162, "symmetry": "B2u (∥ b)", "relative_intensity": 9, "raman_active": false, "kinetic_energy": "Sr 48%, Ce 37%, O 15%"}, {"frequency_cm-1": 173, "symmetry": "B3u (∥ a)", "relative_intensity": 5, "raman_active": false, "kinetic_energy": "Sr 56%, Ce 32%"}, {"frequency_cm-1": 202, "symmetry": "B1g", "relative_intensity": null, "raman_active": true, "kinetic_energy": "Sr 95%"}, {"frequency_cm-1": 204, "symmetry": "B2u (∥ b)", "relative_intensity": 13, "raman_active": false, "kinetic_energy": "Sr 72%, O 21%"}, {"frequency_cm-1": 214, "symmetry": "Ag", "relative_intensity": null, "raman_active": true, "kinetic_energy": "O 84%, Sr 16%"}, {"frequency_cm-1": 236, "symmetry": "B1g", "relative_intensity": null, "raman_active": true, "kinetic_energy": "O 94%"}, {"frequency_cm-1": 246, "symmetry": "B3u (∥ a)", "relative_intensity": 15, "raman_active": false, "kinetic_energy": "O 91%"}, {"frequency_cm-1": 254, "symmetry": "B3g", "relative_intensity": null, "raman_active": true, "kinetic_energy": "O 100%", "motion": "stretches Ce–O"}, {"frequency_cm-1": 262, "symmetry": "B1u (∥ c)", "relative_intensity": 100, "raman_active": false, "kinetic_energy": "O 85%", "motion": "stretches Ce–O"}, {"frequency_cm-1": 264, "symmetry": "B2g", "relative_intensity": null, "raman_active": true, "kinetic_energy": "O 100%", "motion": "stretches Ce–O"}, {"frequency_cm-1": 267, "symmetry": "Au", "relative_intensity": null, "raman_active": false, "kinetic_energy": "O 91%", "motion": "stretches Ce–O"}, {"frequency_cm-1": 286, "symmetry": "B2u (∥ b)", "relative_intensity": 9, "raman_active": false, "kinetic_energy": "O 51%, Ce 34%"}, {"frequency_cm-1": 288, "symmetry": "Ag", "relative_intensity": null, "raman_active": true, "kinetic_energy": "O 95%"}, {"frequency_cm-1": 294, "symmetry": "B3u (∥ a)", "relative_intensity": 12, "raman_active": false, "kinetic_energy": "O 82%, Ce 17%"}, {"frequency_cm-1": 301, "symmetry": "B2g", "relative_intensity": null, "raman_active": true, "kinetic_energy": "O 92%"}, {"frequency_cm-1": 303, "symmetry": "Au", "relative_intensity": null, "raman_active": false, "kinetic_energy": "O 100%"}, {"frequency_cm-1": 306, "symmetry": "B1u (∥ c)", "relative_intensity": 3, "raman_active": false, "kinetic_energy": "O 96%"}, {"frequency_cm-1": 312, "symmetry": "B3g", "relative_intensity": null, "raman_active": true, "kinetic_energy": "O 100%"}, {"frequency_cm-1": 337, "symmetry": "B2u (∥ b)", "relative_intensity": 41, "raman_active": false, "kinetic_energy": "O 86%", "motion": "stretches Ce–O"}, {"frequency_cm-1": 349, "symmetry": "B3u (∥ a)", "relative_intensity": 47, "raman_active": false, "kinetic_energy": "O 87%", "motion": "stretches Ce–O"}, {"frequency_cm-1": 375, "symmetry": "Ag", "relative_intensity": null, "raman_active": true, "kinetic_energy": "O 99%", "motion": "stretches Ce–O"}, {"frequency_cm-1": 391, "symmetry": "B1g", "relative_intensity": null, "raman_active": true, "kinetic_energy": "O 99%"}, {"frequency_cm-1": 393, "symmetry": "B2u (∥ b)", "relative_intensity": 0, "raman_active": false, "kinetic_energy": "O 98%"}, {"frequency_cm-1": 415, "symmetry": "B2u (∥ b)", "relative_intensity": 19, "raman_active": false, "kinetic_energy": "O 91%", "motion": "stretches Ce–O"}, {"frequency_cm-1": 458, "symmetry": "B1g", "relative_intensity": null, "raman_active": true, "kinetic_energy": "O 98%", "motion": "stretches Ce–O"}, {"frequency_cm-1": 520, "symmetry": "B3u (∥ a)", "relative_intensity": 0, "raman_active": false, "kinetic_energy": "O 84%", "motion": "stretches Ce–O"}, {"frequency_cm-1": 545, "symmetry": "Ag", "relative_intensity": null, "raman_active": true, "kinetic_energy": "O 100%", "motion": "stretches Ce–O"}, {"frequency_cm-1": 565, "symmetry": "B1g", "relative_intensity": null, "raman_active": true, "kinetic_energy": "O 98%", "motion": "stretches Ce–O"}]}, "ground_state": {"method": "r²SCAN", "program": "dft", "energy_above_hull_meV_per_atom": 0, "magnetic_order": "none"}, "notes_on_the_results": {"notes": ["The Born charges, as means over directions and each element's atoms, are 2.45 for Sr, 4.67 for Ce and −2.39 for O. A line's dipole needn't follow from the mean Born charges, since their principal values run from 3.32 to 5.77 for Ce and from −3.14 to −1.67 for O."]}, "run_times": {"this_property": ["r²SCAN DFPT Γ-point phonons, permittivity and Born charges with their ground state (14 atoms, 72 k-points, 96-point k-mesh for the field's response in a reduced basis, 384-point k-mesh for the sum of the electric susceptibility): 3.5 min on 16 vCPUs (AMD EPYC)."]}}